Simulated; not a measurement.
{"step": "Hf(N(CH3)2)3(NH2)* → Hf(N(CH3)2)2(NH2)* + N(CH3)2*", "face": "HfN(100)", "about": "Part of a network of reactions for the thermal atomic layer deposition of HfN on itself. The slab was cut from the crystal at rev-vdW-DF2's lattice (a = 4.529 Å), and is 6.9 Å thick, with its lowest 50% of atoms held and Hf and N outermost. In rev-vdW-DF2 it had the lowest surface energy of 6 endings with the film's own formula, of 6 low-index faces that aren't polar, each in its smallest cell. In rev-vdW-DF2's tests of this slab with Cl, CO and an adatom, a finer k-mesh than the energies' moved an energy of adsorption by up to 0.02 eV (1.1%), a wider cell (where the site was the same) by 0.01 eV (0.6%), and more held layers by 0.07 eV (3.0%), where the percentages are of those energies' mean size. Its low work function can bring the program's warning of density in the vacuum, but 7.5 Å more vacuum moved the energies of NH₃, NH₂ and Br by at most 0.001 eV (0.1% of their binding). Vibrations are taken on a rigid slab, so by the reduced mass the stretch of a bond to one of its N, other than H's, can be a quarter or more too low.", "method": "Plane-wave PAW DFT in our DFT code. rev-vdW-DF2 made the structures and vibrations, from starts that learned potentials proposed, and r²SCAN+rVV10, optB88-vdW and RPBE are single points on those structures. optB88-vdW is close kin to rev-vdW-DF2, so their agreement shows little, and RPBE has no dispersion, so it binds large fragments too weakly. A star marks what is adsorbed. Each fragment is alone in its cell on a clean face, where a film that grows is crowded and rough. Energies are electronic, with no zero-point energy unless they say so. The slab is Hf60N60, with its lowest 60 atoms held, in a cell of 1.54 nm² by 27.5 Å, with a dipole correction. Its k-mesh is 2×2 shifted for structures and 3×3 shifted for energies, which are extrapolated from a Gaussian smearing of 0.2 eV. Each energy had a search for lower electronic states. rev-vdW-DF2's also tested for a magnet, and the other methods have spin only where it found one. Wavenumbers are with the slab held still, so by the reduced mass the stretch of a bond to one of its atoms is too low, by up to about half where that atom is much the lighter. Reactants and products are each at their lowest found, and apart, from runs that aren't among those timed here. Atoms count as bonded within 1.22 times the sum of their covalent radii plus 0.1 Å, and hollows of different stacking aren't told apart.", "search": "The learned potential PET-MAD began 18 scans and 40 guesses with the bonds half made, and refined the lowest, which it also tried at 24 other places. Another learned potential climbed from 32 copies of the lowest tops. DFT tried 3 of the lowest paths, and a lower one may exist. Moves between sites and conformers are taken to be faster than the step. One calculator jumped between all these structures, which is the likely cause of any warning on its trajectory's energy.", "known_errors": ["Against 15 barriers of small molecules on Ru, Rh, Ir and NiAl, derived from measurements (three are those of functionals that match molecular beams, one of them RPBE), the mean absolute error was 0.41 eV (46% of the mean size) in rev-vdW-DF2, 0.50 (55%) in r²SCAN+rVV10, 0.35 (39%) in optB88-vdW and 0.16 (18%) in RPBE. On average rev-vdW-DF2 put the 7 from the gas 0.56 eV (77%) too low, the 5 splittings on the surface 0.29 eV (31%) too low and the 3 recombinations 0.28 eV (22%) too high. In rev-vdW-DF2, 29 differences between them of over 0.2 eV (0.87 on average) were 58% off, and 86% had the right sign. So rev-vdW-DF2 missed our pass mark (0.2 eV and 25%, with differences under 50% off and 85% right in sign). RPBE met it. Trends between faces are barely tested. No measured case had a halogen, a precursor or a large ligand, or was on Mo or a silicide.", "In all 26 whole reactions that were checked against tabulated enthalpies (of metal halides, carbonyls and RuO₄), all four methods put the way from the gaseous precursor to the film too far uphill, by a mean 1.6 to 1.9 eV a molecule (47% to 57% of the mean size). Their spread doesn't show this error, and how it's shared among the steps is unknown.", "A random 162 steps were searched again on PET-MAD alone, about three times as hard and from another seed. In rev-vdW-DF2 its top was over 0.1 eV lower (about 14% of a typical barrier) in 24, and that much higher in 11. Only 10 of the lower ones were converged saddles that lead to the products, and those were at most 0.5 eV lower.", "As a test of the program alone, VASP made r²SCAN+rVV10 single points on the same structures for 1099 steps of smaller fragments without spin. Its barriers differed from our DFT code's by a mean 0.004 eV (0.6% of their mean size), and by at most 0.03."], "outcome": "The top is a saddle that was converged on DFT's forces, with a negative curvature along its mode. DFT relaxations from its two sides gave the structures before and after it. Those could stop at 0.05 eV/Å, so either may be a shelf and no true minimum.", "top_above_the_reactants_eV": {"rev-vdW-DF2": 1.23, "r²SCAN+rVV10": 1.29, "optB88-vdW": 1.22, "RPBE": 1.06, "range": "0.23 eV, 19% of their mean size (0.07 eV without RPBE)"}, "reaction_energy_eV": {"rev-vdW-DF2": 0.67, "r²SCAN+rVV10": 0.58, "optB88-vdW": 0.63, "RPBE": 0.56, "range": "0.11 eV, 18% of their mean size (0.09 eV without RPBE)", "signs": "agree"}, "rates": {"about": "By transition-state theory, at kT/h over the highest in free energy of the top and the two sides, with no tunnelling, diffusion or count of equivalent paths. Where two fragments meet, a constant is per site, and is to be multiplied by both coverages. The adsorbate's atoms vibrate harmonically on a rigid slab, with imaginary modes and those under 50 cm⁻¹ raised to that, which understates the entropy of what is loosely bound.", "°C": [200, 300, 400], "forward": {"rev-vdW-DF2_zero_point_change_to_the_top_eV": -0.05, "rev-vdW-DF2_prefactor_over_the_top_at_300_°C_per_s": "1.9e+13", "log10_rate_constant_per_s": {"rev-vdW-DF2": [0.6, 2.9, 4.5], "r²SCAN+rVV10": [0.1, 2.4, 4.1], "optB88-vdW": [0.8, 3.0, 4.6], "RPBE": [2.5, 4.4, 5.8], "range": [2.4, 2.0, 1.7], "range_without_RPBE": [0.7, 0.6, 0.5]}}, "backward": {"rev-vdW-DF2_zero_point_change_to_the_top_eV": 0.02, "rev-vdW-DF2_prefactor_over_the_top_at_300_°C_per_s": "1.2e+12", "log10_rate_constant_per_s": {"rev-vdW-DF2": [6.0, 7.0, 7.8], "r²SCAN+rVV10": [4.4, 5.7, 6.6], "optB88-vdW": [5.7, 6.8, 7.6], "RPBE": [6.6, 7.6, 8.2], "range": [2.2, 1.9, 1.6], "range_without_RPBE": [1.6, 1.3, 1.2]}}}, "in_rev-vdW-DF2": {"apart": {"Hf(N(CH3)2)3(NH2)*": "Hf to 4 Hf and 1 N; N to 1 Hf (×3)", "Hf(N(CH3)2)2(NH2)*": "Hf to 4 Hf and 1 N; N to 1 Hf (×3)", "N(CH3)2*": "N to 1 Hf"}, "along_the_path": {"before": {"eV_against_the_top_on_the_structures_mesh": -1.22, "parting_Hf1–N6_Å": 2.31, "bonded": "Hf to 4 Hf and 1 N; N to 1 Hf (×3)"}, "top": {"eV_against_the_top_on_the_structures_mesh": 0.0, "parting_Hf1–N6_Å": 3.39, "bonded": "Hf to 4 Hf and 1 N; N to 1 Hf (×3)"}, "after": {"eV_against_the_top_on_the_structures_mesh": -0.51, "parting_Hf1–N6_Å": 5.04, "bonded": "Hf to 4 Hf and 1 N; N to 1 Hf (×3)"}}, "at_the_top": {"bonds_to_the_slab_Å": {"Hf1–N(s)": [2.21], "Hf1–Hf(s)": [3.16, 3.19, 3.2, 3.25], "N6–Hf(s)": [2.29], "N24–Hf(s)": [2.32], "N29–Hf(s)": [2.27]}, "own_bonds_Å": {"C2–N6": 1.45, "N6–C7": 1.46, "Hf1–C11": 2.84, "Hf1–N15": 2.05, "C11–N15": 1.46, "N15–C16": 1.45, "Hf1–N24": 2.23, "C20–N24": 1.47, "N24–C25": 1.47, "Hf1–N29": 2.22}, "bader_charge_e": -0.84, "bader_charges_e": {"Hf1": 1.82, "C2": 0.33, "N6": -1.16, "C7": 0.33, "C11": 0.32, "N15": -1.18, "C16": 0.36, "C20": 0.3, "N24": -1.21, "C25": 0.3, "N29": -1.33}, "work_function_eV": {"clean": 2.87, "with_it": 2.6}, "d_band_centre_of_the_bonded_atoms_when_clean_eV": 1.44, "largest_move_of_a_slab_atom_Å": 0.24, "wavenumbers_cm-1": "152i 54 62 75 78 87 88 106 114 120 156 166 166 183 197 212 230 236 248 253 272 283 286 288 303 321 350 378 405 445 468 477 490 503 592 649 895 906 916 1018 1019 1045 1060 1060 1066 1089 1104 1113 1114 1116 1151 1183 1196 1238 1361 1367 1383 1385 1390 1392 1394 1409 1410 1420 1425 1426 1429 1440 1441 1452 1457 1465 1503 2770 2788 2823 2827 2830 2839 2846 2862 2874 2877 2879 2880 2888 2901 2931 2978 2981 2985 3359 3436", "structure_Å": "Hf1 0.00 0.00 2.23; C2 -3.36 -1.58 2.91; H3 -4.16 -2.24 3.32; H4 -2.85 -1.14 3.80; H5 -3.86 -0.77 2.35; N6 -2.46 -2.33 2.05; C7 -1.95 -3.45 2.84; H8 -1.43 -3.09 3.75; H9 -2.75 -4.15 3.15; H10 -1.20 -4.03 2.27; C11 0.27 -0.45 5.02; H12 -0.26 0.50 4.79; H13 -0.41 -1.03 5.67; H14 1.16 -0.18 5.62; N15 0.62 -1.16 3.80; C16 1.34 -2.38 4.06; H17 2.31 -2.18 4.56; H18 1.54 -2.90 3.11; H19 0.76 -3.07 4.72; C20 2.48 1.66 2.92; H21 3.19 2.48 2.67; H22 2.41 1.62 4.03; H23 2.91 0.71 2.56; N24 1.16 1.90 2.31; C25 0.61 3.11 2.93; H26 0.43 2.98 4.02; H27 1.32 3.95 2.81; H28 -0.34 3.40 2.45; N29 -1.88 1.17 2.26; H30 -2.66 0.71 2.74; H31 -1.82 2.11 2.65; Hf(s) -1.31 -1.99 0.09; Hf(s) 1.88 -1.23 -0.03; Hf(s) -2.06 1.18 0.00; Hf(s) 1.13 1.92 -0.01; N(s) -0.12 0.00 0.02"}}, "notes": ["Whatever has over nine atoms other than H is in a wider cell than the rest. Each energy is taken against its own cell's clean slab."], "run_times": ["a search for a fragment's poses with the learned potential PET-MAD (151 atoms): 1,229 s on 16 vCPUs (AMD EPYC).", "a search for a step's saddles with the learned potential PET-MAD (151 atoms): 1,993 s on 16 vCPUs (AMD EPYC).", "rev-vdW-DF2 search for a saddle and its ends in our DFT code, with the learned potential PET-MAD choosing the steps (151 atoms): 4,040 s on 16 vCPUs (AMD EPYC).", "rev-vdW-DF2 relaxation of a slab in our DFT code (120 atoms): 125 s on 16 vCPUs (AMD EPYC).", "a run of our DFT code that needed more memory, 2 runs (120 to 151 atoms): 345 to 1,032 s each on 16 vCPUs (AMD EPYC, Intel Xeon).", "rev-vdW-DF2 single point on a slab in our DFT code, with a search for lower electronic states, 2 runs (120 to 151 atoms): 1,102 to 2,789 s each on 32 vCPUs (Intel Xeon).", "r²SCAN+rVV10 single point on a slab in our DFT code, with a search for lower electronic states, 2 runs (120 to 151 atoms): 994 to 2,103 s each on 16 vCPUs (Intel Xeon).", "optB88-vdW single point on a slab in our DFT code, with a search for lower electronic states, 2 runs (120 to 151 atoms): 323 to 452 s each on 16 vCPUs (Intel Xeon).", "RPBE single point on a slab in our DFT code, with a search for lower electronic states, 2 runs (120 to 151 atoms): 226 to 261 s each on 16 vCPUs (Intel Xeon).", "rev-vdW-DF2 single point on a slab in our DFT code, with a search for lower electronic states (120 atoms): 122 s on 16 vCPUs (AMD EPYC).", "searches for saddles and their ends with a learned potential, and not DFT (151 atoms): 13 s on one shared H100.", "rev-vdW-DF2 force constants of an adsorbate by finite differences in our DFT code, 6 runs (151 atoms): 1,545 to 3,324 s each on 16 vCPUs (AMD EPYC, Intel Xeon)."]}